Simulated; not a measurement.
{"formula": "Li3NpSe4", "space_group": "P2/c", "property": "altermagnetism and spin splitting", "method": {"name": "r²SCAN", "program": "dft", "known_error": "Its classing of a given order agreed with a second analysis for all 137 antiferromagnets in our tests, so it is as sure as the calculated order and structure."}, "notes": ["The values leave out spin–orbit coupling.", "The remaining notes are on the crystal's structure and ground state.", "A partly filled 5f shell has several states in r²SCAN, and a calculation can end in one that is up to 0.1 eV per atom above the lowest, with another gap and another ranking of the magnetic orders.", "The moments on neptunium are the spins alone, without the orbital moment, which opposes the spin and is usually as large or larger. The real moments on neptunium, and their order, may be quite different, or they may vanish.", "r²SCAN puts the filled 5f levels of neptunium too high and the empty ones too low, so the real gap may be much wider than r²SCAN's.", "r²SCAN can choose the wrong magnetic order, or give one to a crystal that really has none."], "caution": "The crystal's structure or ground state is in some doubt; see the notes after the results.", "structure": {"cell": {"a": 6.788, "b": 7.928, "c": 6.901, "beta": 110.11}, "sites": [["Li", "2e", 0, 0.1085, 0.25], ["Li", "2e", 0, 0.639, 0.25], ["Li", "2f", 0.5, 0.8829, 0.25], ["Np", "2f", 0.5, 0.3585, 0.25], ["Se", "4g", 0.2453, 0.1263, 0.0101], ["Se", "4g", 0.2599, 0.3846, 0.5002]], "relaxed_in": "r²SCAN", "starting_structure": "a calculated one from the Alexandria database"}, "values": {"is_altermagnet": false, "largest_spin_moment_within_a_sphere_μB": 2.62}, "ground_state": {"method": "r²SCAN", "program": "dft", "energy_above_hull_meV_per_atom": 59, "magnetic_order": "antiferromagnetic"}, "notes_on_the_results": {"notes": ["In the calculated order, spins are parallel out to 6.65 Å, and opposed in all of the Np–Np pairs at 6.79 Å and in all at 6.85 Å. The real crystal's pattern can be another.", "It isn't an altermagnet, since a translation takes one spin's atoms to the other's, which makes the two spins' bands the same at every k-point. None of the orders that were searched is one.", "The remaining notes are on the crystal's structure and ground state.", "The ground state's band edges weren't searched for again with spin–orbit coupling, so its gap with that may be too wide."]}}